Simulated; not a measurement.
{"fragment": "OC(O)CC(O)CFO", "formula": "C4O4F", "face": "Cu(111)", "about": "Part of a network of reactions for the thermal atomic layer deposition of Cu on itself. The slab was cut from the crystal at rev-vdW-DF2's lattice (a = 3.608 Å), and is 6.2 Å thick, with its lowest 50% of atoms held. In rev-vdW-DF2's tests of this slab with Cl, CO and an adatom, a finer k-mesh than the energies' moved an energy of adsorption by up to 0.02 eV (1.4%), a wider cell (where the site was the same) by 0.03 eV (2.2%), and more held layers by 0.04 eV (3.0%), where the percentages are of those energies' mean size.", "method": "Plane-wave PAW DFT. rev-vdW-DF2 made the structures and vibrations, from starts that learned potentials proposed, and r²SCAN+rVV10, optB88-vdW and RPBE are single points on those structures. optB88-vdW is close kin to rev-vdW-DF2, so their agreement shows little, and RPBE has no dispersion, so it binds large fragments too weakly. A star marks what is adsorbed. Each fragment is alone in its cell on a clean face, where a film that grows is crowded and rough. Energies are electronic, with no zero-point energy unless they say so. The slab is Cu64, with its lowest 32 atoms held, in a cell of 0.90 nm² by 25 Å, with a dipole correction. Its k-mesh is 2×2 shifted for structures and 4×4 shifted for energies, which are extrapolated from a Gaussian smearing of 0.2 eV. Each energy had a search for lower electronic states. rev-vdW-DF2's also tested for a magnet, and the other methods have spin only where it found one. Free molecules and solids were relaxed in rev-vdW-DF2 too, in cells and meshes of their own, and each method has one cutoff for them and the slab. Atoms count as bonded within 1.22 times the sum of their covalent radii plus 0.1 Å, and hollows of different stacking aren't told apart. Wavenumbers are with the slab held still, so by the reduced mass the stretch of a bond to one of its atoms is too low, by up to about half where that atom is much the lighter.", "search": "The learned potential PET-MAD relaxed 112 starts, which were made by docking it at random sites. It then tried 96 changes to the lowest. Another learned potential relaxed 144 more starts. DFT relaxed 5 of the proposed structures.", "known_errors": ["Against 9 binding energies of H, O and small molecules on Ru, Rh and Ir, derived from measurements, the mean absolute error was 0.33 eV (29% of the mean size) in rev-vdW-DF2, 0.49 (43%) in r²SCAN+rVV10, 0.33 (29%) in optB88-vdW and 0.29 (25%) in RPBE. In rev-vdW-DF2, all of them were too strong. RPBE's error is mostly that of NH₃ and two alkanes, which it binds too weakly or not at all. In rev-vdW-DF2, 7 differences between them of over 0.2 eV (0.61 on average) were 25% off, and 100% had the right sign. So rev-vdW-DF2 missed our pass mark (0.2 eV and 25%, with differences under 50% off and 85% right in sign). Trends between faces are barely tested. No measured case had a halogen, a precursor or a large ligand, or was on Mo or a compound.", "A random 75 early fragments were searched again, about three times as hard and from another seed. In rev-vdW-DF2 that found a state over 0.1 eV lower (3% of a mean formation energy) in 6 of them, by at most 0.8 eV. The larger ones among them had had about 50 to 65 starts on PET-MAD, where later ones have 112."], "first_starts_that_became_something_else_on_PET-MAD": {"cyclo[C(O)CC(O)CF(O)O]*": 4, "cyclo[C(C(O)2)C(O)CF(O)]*": 1, "cyclo[C(O)C(O)C(O)CFO]*": 1}, "formation_energy_eV": {"reaction": "4 H2O(g) + 4 CH4(g) + HF(g) → OC(O)CC(O)CFO* + 12.5 H2(g)", "rev-vdW-DF2": 8.3, "r²SCAN+rVV10": 8.83, "optB88-vdW": 7.98, "RPBE": 10.32, "range": "2.34 eV, 26% of their mean size (0.85 eV without RPBE)", "signs": "agree"}, "in_rev-vdW-DF2": {"bonded": "O to 2 Cu; C to 2 Cu; O to 1 Cu", "bonds_to_the_slab_Å": {"O1–Cu(s)": [1.99, 2.07], "C4–Cu(s)": [1.99, 2.11], "O6–Cu(s)": [1.99]}, "own_bonds_Å": {"O1–C2": 1.37, "C2–O3": 1.22, "C2–C4": 1.49, "C4–C5": 1.41, "C5–O6": 1.28, "C5–C7": 1.52, "C7–O8": 1.19, "C7–F9": 1.35}, "bader_charge_e": -1.38, "bader_charges_e": {"O1": -1.08, "C2": 1.49, "O3": -1.07, "C4": -0.36, "C5": 0.78, "O6": -1.09, "C7": 1.64, "O8": -1.08, "F9": -0.6}, "work_function_eV": {"clean": 5.02, "with_it": 6.69}, "d_band_centre_of_the_bonded_atoms_when_clean_eV": -2.44, "largest_move_of_a_slab_atom_Å": 0.15, "wavenumbers_cm-1": "22 45 62 98 110 138 177 191 233 258 287 336 420 467 608 678 705 730 738 794 911 1028 1106 1291 1388 1661 1820", "poses_and_their_eV_above_it_on_the_structures_mesh": [["O to 2 Cu (×2); C to 2 Cu", -0.02], ["O to 2 Cu; C to 2 Cu; O to 1 Cu", 0.0]], "structure_Å": "O1 0.00 0.00 1.56; C2 -0.67 -0.88 2.37; O3 -0.58 -0.80 3.58; C4 -1.51 -1.88 1.66; C5 -2.32 -2.72 2.45; O6 -3.28 -3.45 2.02; C7 -2.06 -2.91 3.94; O8 -1.28 -3.68 4.40; F9 -2.94 -2.21 4.68; Cu(s) -0.91 1.15 0.10; Cu(s) 0.48 -1.06 -0.05; Cu(s) -0.87 -3.19 0.13; Cu(s) -2.26 -1.06 0.01; Cu(s) -3.52 -3.33 0.05"}, "doubts": ["Some of these results are doubtful; see the notes after them."], "notes_on_the_results": {"doubts": ["In DFT 2 of its 5 starts didn't stay whole, and the lowest of those became cyclo[C(O)CC(O)CF(O)O]*, so this minimum may be a high and short-lived one, whose energy is no guide to how strongly the face binds it."]}, "run_times": ["a search for a fragment's poses with the learned potential PET-MAD (73 atoms): 1,130 s on 16 vCPUs (Intel Xeon).", "relaxations with a learned potential, and not DFT (73 atoms): 31 s on one shared H100.", "rev-vdW-DF2 relaxation of a slab, 6 runs (64 to 73 atoms): 33 to 767 s each on 16 vCPUs (AMD EPYC, Intel Xeon).", "rev-vdW-DF2 single point on a slab, with a search for lower electronic states, 4 runs (64 to 73 atoms): 22 to 962 s each on 16 vCPUs (AMD EPYC, Intel Xeon).", "r²SCAN+rVV10 single point on a slab, with a search for lower electronic states, 2 runs (64 to 73 atoms): 210 to 408 s each on 16 vCPUs (AMD EPYC, Intel Xeon).", "optB88-vdW single point on a slab, with a search for lower electronic states, 2 runs (64 to 73 atoms): 73 to 103 s each on 16 vCPUs (Intel Xeon).", "RPBE single point on a slab, with a search for lower electronic states, 2 runs (64 to 73 atoms): 50 to 57 s each on 16 vCPUs (AMD EPYC).", "rev-vdW-DF2 force constants of an adsorbate by finite differences in the DFT code, 2 runs (73 atoms): 468 to 821 s each on 16 vCPUs (Intel Xeon)."]}